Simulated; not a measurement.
{"formula": "Li2ZrP2", "space_group": "P-3m1", "property": "Bader charges", "method": {"name": "r²SCAN, with Bader's analysis of the density", "program": "our DFT code", "known_error": "In our tests on over 100 crystals, our DFT code's and VASP's mean charges of an element differed by 0.01 e in the median, and by about 0.3 e at most, in perchlorates, where our DFT code's match a calculation with all the electrons."}, "notes": ["A Bader charge is not an oxidation state: in a salt it's usually smaller, and in an alloy it also counts how the atoms share the space.", "Our own script averages the atoms' charges, and gives any maximum of the density on a bond between two like atoms of a non-metal or metalloid to those atoms.", "Electrons between the atoms, as in an electride, count as an atom's unless the density has a maximum there."], "caution": "The crystal's structure or ground state is in some doubt; see the notes after the results.", "structure": {"cell": {"a": 3.866, "c": 6.595}, "sites": [["Li", "2d", "1/3", "2/3", 0.3755], ["Zr", "1a", 0, 0, 0], ["P", "2d", "1/3", "2/3", 0.7736]], "relaxed_in": "r²SCAN", "starting_structure": "a calculated one, made by putting other elements into a structure from the Materials Project or the Crystallography Open Database and relaxing it with the learned potential PET-OMat"}, "values": {"mean_charges_e": {"Li": 0.86, "Zr": 1.93, "P": -1.82}, "mean_basin_volumes_Å3": {"Li": 3.5, "Zr": 13.6, "P": 32.4}}, "ground_state": {"method": "r²SCAN", "program": "our DFT code", "energy_above_hull_meV_per_atom": 0, "magnetic_order": "none"}, "notes_on_the_results": {"notes": ["The remaining notes are on the crystal's structure and ground state.", "The ground state's bands, in r²SCAN, touch or overlap only slightly, and that functional can close a real gap."]}, "run_times": {"this_property": ["Our DFT code, r²SCAN single point with Bader charges (5 atoms, 1,352 k-points): 5 s on 4 vCPUs (AMD EPYC)."]}}